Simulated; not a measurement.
{"series": "Loss of CF3 from MMe2(CF3) as a radical, in the gas", "what_changes": "the central atom, M", "about": "These values are gathered from the members' own records, and the series may have further members that aren't given here. A pair of members is compared in the methods that have both. The methods disagree on it if two put it in opposite orders, each by more than any stated margin, and it's otherwise too close to tell if one is within that margin. Signs are counted likewise. A percentage is null where the mean size is within the margin. Agreement between methods doesn't show that they're right.", "quantities": [{"quantity": "the reaction's enthalpy at 298 K, in kJ/mol", "methods_and_checks": ["Single points, in Gaussian bases, on PBE0-D3(BJ) structures, with shared vibrational and spin–orbit terms. CCSD(T) is in a triple-zeta basis, with MP2's correction to quadruple zeta. A member may never have been made. The check that follows covers only the members that are marked as within it. On 36 measured main-group bond enthalpies (nearly all to H, halogens or alkyls, and none of them to Ga or In), ωB97M-V is off by a mean of 10 kJ/mol (3.1%), and passes the marks that were set beforehand."], "members": [{"member": "BMe2(CF3)", "ωB97M-V": 452.1, "PBE0-D3(BJ)": 419.8, "r²SCAN-D4": 407.5, "ωB97M(2)": 446.8, "CCSD(T)": 442.1}, {"member": "AlMe2(CF3)", "ωB97M-V": 358.9, "PBE0-D3(BJ)": 320.9, "r²SCAN-D4": 315.5, "ωB97M(2)": 350.3, "CCSD(T)": 345.8}, {"member": "GaMe2(CF3)", "ωB97M-V": 325.1, "PBE0-D3(BJ)": 301.8, "r²SCAN-D4": 295.1, "ωB97M(2)": 324.5, "CCSD(T)": 324.1}, {"member": "InMe2(CF3)", "ωB97M-V": 281.0, "PBE0-D3(BJ)": 255.2, "r²SCAN-D4": 245.9, "ωB97M(2)": 276.0, "CCSD(T)": 273.4}, {"member": "PMe2(CF3)", "note": "It's within the check.", "ωB97M-V": 327.9, "PBE0-D3(BJ)": 300.0, "r²SCAN-D4": 292.0, "ωB97M(2)": 324.8, "CCSD(T)": 317.8}, {"member": "AsMe2(CF3)", "note": "It's within the check.", "ωB97M-V": 286.3, "PBE0-D3(BJ)": 267.4, "r²SCAN-D4": 261.9, "ωB97M(2)": 289.1, "CCSD(T)": 283.6}, {"member": "BiMe2(CF3)", "ωB97M-V": 227.5, "PBE0-D3(BJ)": 211.9, "r²SCAN-D4": 207.0, "ωB97M(2)": 227.5, "CCSD(T)": 225.0}], "agreement": {"margin": 4.0, "all methods": {"on_each_member's_sign": {"agree": 7, "disagree": 0}, "on_each_pair's_order": {"agree": 20, "disagree": 0, "too_close_to_tell": 1}}, "PBE0-D3(BJ) against ωB97M-V": {"on_each_member's_sign": {"agree": 7, "disagree": 0}, "on_each_pair's_order": {"agree": 20, "disagree": 0, "too_close_to_tell": 1}, "mean_difference": -26.0, "mean_absolute_difference_as_percent_of_the_mean_size": 8.0, "mean_absolute_difference_in_changes_between_members_as_percent_of_their_mean_size": 11.3}, "r²SCAN-D4 against ωB97M-V": {"on_each_member's_sign": {"agree": 7, "disagree": 0}, "on_each_pair's_order": {"agree": 20, "disagree": 0, "too_close_to_tell": 1}, "mean_difference": -33.4, "mean_absolute_difference_as_percent_of_the_mean_size": 10.4, "mean_absolute_difference_in_changes_between_members_as_percent_of_their_mean_size": 13.3}, "ωB97M(2) against ωB97M-V": {"on_each_member's_sign": {"agree": 7, "disagree": 0}, "on_each_pair's_order": {"agree": 20, "disagree": 0, "too_close_to_tell": 1}, "mean_difference": -2.83, "mean_absolute_difference_as_percent_of_the_mean_size": 1.1, "mean_absolute_difference_in_changes_between_members_as_percent_of_their_mean_size": 5.6}, "CCSD(T) against ωB97M-V": {"on_each_member's_sign": {"agree": 7, "disagree": 0}, "on_each_pair's_order": {"agree": 20, "disagree": 0, "too_close_to_tell": 1}, "mean_difference": -6.71, "mean_absolute_difference_as_percent_of_the_mean_size": 2.1, "mean_absolute_difference_in_changes_between_members_as_percent_of_their_mean_size": 6.7}}}, {"quantity": "the length of the bond that breaks, in Å", "methods_and_checks": ["Relaxed in PBE0-D3(BJ), in the DFT code. On 33 measured gas-phase bond lengths, PBE0-D3(BJ) is off by a mean of 0.009 Å (0.5%), and passes the marks that were set beforehand."], "members": [{"member": "BMe2(CF3)", "PBE0-D3(BJ)": 1.616}, {"member": "AlMe2(CF3)", "PBE0-D3(BJ)": 2.036}, {"member": "GaMe2(CF3)", "PBE0-D3(BJ)": 2.037}, {"member": "InMe2(CF3)", "PBE0-D3(BJ)": 2.245}, {"member": "PMe2(CF3)", "PBE0-D3(BJ)": 1.881}, {"member": "AsMe2(CF3)", "PBE0-D3(BJ)": 2.007}, {"member": "BiMe2(CF3)", "PBE0-D3(BJ)": 2.311}]}]}